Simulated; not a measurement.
{"formula": "C16H15", "space_group": "P-1", "property": "relaxed structure and formation energy", "method": {"name": "r²SCAN+rVV10", "program": "dft", "known_error": "On molecular and organic crystals with hydrogen in our tests, none with a Hubbard U, it put 14 formation energies 0.1 eV per atom below their measured enthalpies, and made volumes 5% too small, on average. Its competing phases and elements may have used any of our builds. Put on one zero, their energies agreed within 0.13 meV per atom in nine of ten, but about one magnetic run in fifty ended in another state."}, "notes": ["The hull is built from a list of measured and predicted phases of these elements, in the same method. Most of those were relaxed by a learned potential and then loosely by DFT, which in a few left the potential's cell as it was.", "The formation energy leaves out zero-point energy, which matters with so much hydrogen.", "The cohesive energy is relative to free atoms, and not to free molecules.", "An organic compound can lie far above the hull and still keep, since its bonds change only over high barriers.", "The groups are judged by their atoms' distances, and leave out bonds to metals.", "A label such as C1 counts that element's sites, in the structure's order.", "The formation energy is relative to graphite and H₂ molecules.", "Our list of phases has no other structure of this formula, so none was compared."], "caution": "Some of these results are doubtful; see the notes after them.", "values": {"formation_energy_eV_per_atom": -0.046, "energy_above_hull_meV_per_atom": 110, "cohesive_energy_eV_per_atom": 5.15, "band_gap_eV": 1.15, "gap_is_direct": true, "least_direct_gap_eV": 1.15, "density_g_per_cm3": 1.29, "volume_Å3_per_atom": 8.63, "magnetic_order": "none", "covalent_groups_of_non_metals_per_formula_unit": {"C16H15": 1}, "dimensions_of_bonding": 0, "is_polar": false, "nearest_neighbours_Å": {"C–H": 1.09, "C–C": 1.39}, "neighbours": {"C1, C3, C6, C7, C9, C10 and C12": "3 C at 1.39 to 1.50 Å", "C2, C4, C5, C8, C14 and C15": "1 H at 1.09 Å and 2 C at 1.39 to 1.41 Å (C–C–C 122°)", "C11, C13 and C16": "3 H at 1.09 to 1.10 Å and 1 C at 1.50 Å", "H1, H2, H3, H4, H5, H6, H7, H8, H9, H10, H11, H12, H13, H14 and H15": "1 C at 1.09 to 1.10 Å"}, "lowest_mixture_of_other_formulas": [{"formula": "CH4", "space_group": "I-43m", "share_of_atoms": 0.605, "formation_energy_eV_per_atom": -0.258, "structure_is_from": "the Materials Project"}, {"formula": "C", "share_of_atoms": 0.395}], "energy_above_that_mixture_meV_per_atom": 110}, "structure": {"cell": {"a": 8.011, "b": 8.686, "c": 9.062, "alpha": 118.63, "beta": 92.65, "gamma": 101.54}, "sites": [["C", "2i", 0.0553, 0.4068, 0.1648], ["C", "2i", 0.0567, 0.8883, 0.1677], ["C", "2i", 0.0793, 0.2587, 0.8603], ["C", "2i", 0.0814, 0.7432, 0.8713], ["C", "2i", 0.1094, 0.5602, 0.3291], ["C", "2i", 0.1352, 0.8915, 0.035], ["C", "2i", 0.1366, 0.4073, 0.0288], ["C", "2i", 0.1559, 0.2681, 0.7267], ["C", "2i", 0.2426, 0.7081, 0.3618], ["C", "2i", 0.2699, 0.5594, 0.0602], ["C", "2i", 0.2821, 0.0481, 0.0701], ["C", "2i", 0.2884, 0.4154, 0.7563], ["C", "2i", 0.2978, 0.8674, 0.5389], ["C", "2i", 0.3197, 0.708, 0.2275], ["C", "2i", 0.343, 0.5601, 0.9218], ["C", "2i", 0.3639, 0.4237, 0.6112], ["H", "2i", 0.0446, 0.5625, 0.4325], ["H", "2i", 0.0992, 0.0033, 0.2962], ["H", "2i", 0.111, 0.1553, 0.5976], ["H", "2i", 0.1433, 0.7437, 0.7674], ["H", "2i", 0.1895, 0.8883, 0.6089], ["H", "2i", 0.2632, 0.176, 0.1699], ["H", "2i", 0.2913, 0.4862, 0.559], ["H", "2i", 0.2956, 0.0595, 0.9561], ["H", "2i", 0.3528, 0.9919, 0.5371], ["H", "2i", 0.3602, 0.2886, 0.5067], ["H", "2i", 0.3962, 0.8478, 0.6121], ["H", "2i", 0.4043, 0.0312, 0.1122], ["H", "2i", 0.4222, 0.8235, 0.2506], ["H", "2i", 0.4475, 0.675, 0.9466], ["H", "2i", 0.4979, 0.5037, 0.6521]], "relaxed_in": "r²SCAN+rVV10", "before_relaxation": {"source": "a measured one from the Crystallography Open Database", "space_group": "P1", "cell": {"a": 8.157, "b": 8.816, "c": 9.173, "alpha": 61.82, "beta": 75.86, "gamma": 78.19}, "sites": [["C", "1a", 0, 0, 0], ["C", "1a", 0.0002, 0.5305, 0.9822], ["C", "1a", 0.1115, 0.0418, 0.667], ["C", "1a", 0.1135, 0.5753, 0.652], ["C", "1a", 0.1318, 0.4203, 0.9431], ["C", "1a", 0.1359, 0.8821, 0.9679], ["C", "1a", 0.1661, 0.0559, 0.5072], ["C", "1a", 0.1892, 0.9054, 0.8042], ["C", "1a", 0.1924, 0.4361, 0.7805], ["C", "1a", 0.2103, 0.7418, 0.0988], ["C", "1a", 0.2992, 0.9424, 0.4711], ["C", "1a", 0.3229, 0.7882, 0.7667], ["C", "1a", 0.3352, 0.3163, 0.7444], ["C", "1a", 0.342, 0.6254, 0.0643], ["C", "1a", 0.352, 0.9635, 0.2924], ["C", "1a", 0.3731, 0.8113, 0.5989], ["C", "1a", 0.3936, 0.6501, 0.903], ["C", "1a", 0.4147, 0.4725, 0.2086], ["C", "1a", 0.6933, 0.0991, 0.4453], ["C", "1a", 0.7144, 0.9246, 0.7528], ["C", "1a", 0.7383, 0.7647, 0.0524], ["C", "1a", 0.7575, 0.6061, 0.3614], ["C", "1a", 0.7713, 0.9468, 0.5863], ["C", "1a", 0.7772, 0.2526, 0.9115], ["C", "1a", 0.788, 0.785, 0.8874], ["C", "1a", 0.8149, 0.6263, 0.1867], ["C", "1a", 0.9026, 0.8348, 0.5538], ["C", "1a", 0.9198, 0.6689, 0.8529], ["C", "1a", 0.9252, 0.1333, 0.8705], ["C", "1a", 0.9433, 0.5169, 0.1487], ["C", "1a", 0.9725, 0.1532, 0.7088], ["C", "1a", 0.9797, 0.6897, 0.6824], ["H", "1a", 0.1122, 0.145, 0.4185], ["H", "1a", 0.1533, 0.5922, 0.5396], ["H", "1a", 0.1716, 0.7253, 0.2112], ["H", "1a", 0.1835, 0.3288, 0.0321], ["H", "1a", 0.2503, 0.9842, 0.2439], ["H", "1a", 0.3214, 0.1976, 0.8314], ["H", "1a", 0.3348, 0.3233, 0.6347], ["H", "1a", 0.3717, 0.3669, 0.2295], ["H", "1a", 0.3804, 0.491, 0.3097], ["H", "1a", 0.4194, 0.062, 0.2252], ["H", "1a", 0.4202, 0.8581, 0.2929], ["H", "1a", 0.4433, 0.3493, 0.7434], ["H", "1a", 0.4609, 0.733, 0.5748], ["H", "1a", 0.4814, 0.5709, 0.8805], ["H", "1a", 0.539, 0.4608, 0.1802], ["H", "1a", 0.5884, 0.1494, 0.4924], ["H", "1a", 0.6261, 0.0035, 0.7751], ["H", "1a", 0.6505, 0.5529, 0.409], ["H", "1a", 0.6519, 0.8446, 0.0755], ["H", "1a", 0.6674, 0.0599, 0.3705], ["H", "1a", 0.6759, 0.1902, 0.9673], ["H", "1a", 0.7401, 0.7199, 0.3603], ["H", "1a", 0.7539, 0.3541, 0.8075], ["H", "1a", 0.7737, 0.1866, 0.3818], ["H", "1a", 0.807, 0.2899, 0.986], ["H", "1a", 0.8441, 0.5321, 0.4298], ["H", "1a", 0.9133, 0.2409, 0.6236], ["H", "1a", 0.9436, 0.8553, 0.4405], ["H", "1a", 0.9609, 0.9862, 0.1115], ["H", "1a", 0.9976, 0.4273, 0.2369]]}}, "measured": ["The calculation began from the structure of COD 4123160 (Mou et al., Journal of the American Chemical Society, 2014, doi:10.1021/ja509243p)."], "notes_on_the_results": {"notes": ["DFT reaches this structure both by itself and after a learned potential has taken the relaxation's first steps. No distortion of lower symmetry was looked for, except any that an order of spins or orbitals brings, so the crystal may be unstable against one.", "The crystal's relaxation began in space group P1 with 62 atoms in the primitive cell, and ended within 0.03 Å of the higher symmetry of space group P-1.", "The strongest bonds, judged by their lengths, form separate C₁₆H₁₅ groups, and the shortest contact between those is H–H at 2.06 Å. Between atoms other than H it is C–C at 2.98 Å.", "No lower state came from starting with parallel spins.", "The band gap is direct, at the zone-boundary point k = (0, 0.5, −0.5). Here k is in the reciprocal axes of the conventional cell.", "In our tests on crystals of molecules, so narrow a gap in r²SCAN+rVV10 was typically 25 to 40% narrower than HSE06's, which may itself be too narrow."]}, "run_times": {"relaxation_and_ground_state": ["The learned potential PET-MAD, first guess at the structure, which DFT may not use (62 atoms): 90 s on 4 vCPUs (AMD EPYC).", "r²SCAN+rVV10 single point, 5 runs (62 atoms): from 18 s (36 k-points, light settings) to 39 s (64 k-points, spin-polarised, light settings) on 16 vCPUs (AMD EPYC), summing to 2.3 min.", "r²SCAN+rVV10 relaxation, 10 runs (62 atoms): from 19 s (18 k-points, 6 steps) to 2.5 min (36 k-points, spin-polarised, 12 steps) on 16 vCPUs (AMD EPYC), summing to 8.9 min.", "r²SCAN+rVV10 single point with band energies, 2 runs (62 atoms, 3×3×3 k-mesh): 20 s (bands at 24 k-points) and 44 s (bands at 106 k-points) on 16 vCPUs (AMD EPYC).", "Together these used 3.4 vCPU-hours."]}}